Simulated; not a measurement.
{"material": "amorphous In₆₈Ga₂₅Al₇ oxide", "family": "amorphous oxide semiconductors", "design": {"base": "In", "second": "Ga", "second_percent": 25, "third": "Al", "third_percent": 7, "fourth": null, "fourth_percent": 0}, "nominal_atomic_percent": {"Al": 2.8, "Ga": 10.0, "In": 27.2, "O": 60.0}, "method": "The learned potential PET-MAD-S 1.6 cooled 6 melts of about 100 atoms (starting temperature 3300 to 4000 K) at 72 to 230 K/ps, with its pressure corrected to DFT's, to 45% of their starting temperature, and then to 300 K in a few ps. r²SCAN+rVV10 then relaxed each glass's atoms and volume at 0 K. Springs kept the hot anions from pairing. So fast a quench leaves more disorder than a real glass has, and the composition may really crystallise or unmix. VASP then calculated the cells in r²SCAN+rVV10 at one k-point, without spin. A cell counts as relaxed if no force is over 0.15 eV/Å. A learned potential proposes how the ions follow a strain or a field, and directions in which it slides are pinned. That can leave one cell's modulus a fifth too high. The moduli are Voigt's averages, an upper bound. Neighbours are counted within 1.32 times the cation's usual distance to its three nearest anions, and their means are over the cations. The mean bond length averages each kind of bond's median. The formation energy is from the elements' crystals and molecules, whose runs had their own cutoff and k-meshes, with no correction. The electrons' responses are plain r²SCAN's. ε∞ is from our DFT code, by perturbation theory on a 3×3×3 mesh, with the cells as VASP had relaxed them. The ions' part of κ is VASP's, with Born charges from a finite field at one k-point. The spectrum is VASP's, of independent electrons on a 3×3×3 mesh, with the empty bands raised by HSE06's shift. Tauc's line is fitted where α is 30,000 to 200,000 per cm, and no gap is given where it ends well below the cells' lowest transitions. The index is at 633 nm, from our DFT code's ε∞, with that spectrum's dispersion.", "check_against_measurements": {"summary": "Against measurements on dense films and bulk glasses of oxides and oxynitrides, this method's mean error, and its root-mean-square error in a change, were: density 1% low and 5% (45 cases); Young's modulus 18% low and 21% (29 cases); index 1% high and 3% (34 cases); dielectric constant κ 3% low and 37% (76 cases); Tauc gap 13% low and 23% (31 cases, and 1 with no value). Over amorphous materials of all sorts, they were 1% high and 2% for 50 bond lengths, and 1% high and 13% for 53 coordination numbers. No formation energy or thermal conductivity was compared. Those cases had ε∞ from VASP's finite field at one k-point, so the index and κ with our DFT code's ε∞ haven't been compared with measurements.", "properties": {"density": {"bar": "met", "least_change_taken_as_resolved": "12%"}, "Young's modulus": {"bar": "missed, with an error in a change of 21% (23% among films), against a bar of 11% and 64% for predicting no change", "least_change_taken_as_resolved": "26%"}, "refractive index": {"bar": "missed, with an error in a change of 4.1% among films, against a bar of 3.5% and 19% for predicting no change", "least_change_taken_as_resolved": "7%"}, "dielectric constant κ": {"bar": "missed, with an error in a change of 37% (45% among films), against a bar of 15% and 90% for predicting no change", "least_change_taken_as_resolved": "57%"}, "mean bond length": {"bar": "missed, with an error in a change of 2.7% among films, against a bar of 2% and 22% for predicting no change", "least_change_taken_as_resolved": "4%"}, "mean coordination number": {"bar": "missed, with an error in a change of 13% (15% among films), against a bar of 10% and 69% for predicting no change", "least_change_taken_as_resolved": "17%"}}}, "density_g_per_cm3": {"mean": 6.265, "standard_error": 0.061, "cells": 6}, "youngs_modulus_gpa": {"mean": 105.953, "standard_error": 5.373, "cells": 5}, "refractive_index": {"mean": 2.083, "standard_error": 0.007, "cells": 4}, "static_dielectric_constant": {"mean": 15.133, "standard_error": 0.477, "cells": 4}, "mean_coordination": {"mean": 5.296, "standard_error": 0.081, "cells": 6}, "mean_bond_length_angstrom": {"mean": 2.078, "standard_error": 0.005, "cells": 6}, "formation_energy_ev_per_atom": {"mean": -1.938, "standard_error": 0.012, "cells": 6}, "reuss_lower_bound_on_youngs_modulus_gpa": 85.536, "neighbours": {"Al": {"O": {"number": 4.647, "median_distance_angstrom": 1.809}}, "Ga": {"O": {"number": 4.517, "median_distance_angstrom": 1.888}}, "In": {"O": {"number": 5.65, "median_distance_angstrom": 2.158}}, "O": {"Al": {"number": 0.219, "median_distance_angstrom": 1.809}, "Ga": {"number": 0.753, "median_distance_angstrom": 1.888}, "In": {"number": 2.558, "median_distance_angstrom": 2.158}}}, "notes_on_the_results": {"remarks": ["1 of the 6 melts showed Bragg peaks at first, and ended amorphous only when cooled again, faster.", "Cell 6 gave no elastic constants. They came out unstable, which this method's noise can cause.", "HSE06's highest filled and lowest empty levels at Γ, which may be a defect's, lie 2.65, 2.42, 2.57, 2.48 eV apart in the cells. It puts the six levels on each side of the gap 1.09 eV further apart, on average, than r²SCAN does.", "No Tauc gap is given, since the fitted line ends below the cells' lowest transitions.", "The cells' own indices are 2.068, 2.078, 2.102, 2.083, and those cells' mean density is 6.266 g/cm³."]}, "run_times": ["r²SCAN response to a field in our DFT code, 4 runs (100 atoms): 27 to 29 s each on one H100."]}